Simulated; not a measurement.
{"formula": "BaIrO3", "space_group": "P6_3/mmc", "property": "electric field gradients and quadrupole couplings", "method": {"name": "r²SCAN", "program": "dft", "known_error": "These runs use's own PAW data, which differ from the ground state's."}, "notes": ["The gradients are for atoms at rest. Vzz is the tensor's principal value of largest size. A coupling is the size of eQVzz/h, for the isotope's tabulated quadrupole moment Q (Stone, IAEA, INDC(NDS)-0833, 2021).", "Spin–orbit coupling is left out, which can move the gradients at and beside Ir. In our tests it moved some heavy elements' by next to nothing, and Bi's in Bi₂Se₃ by over half."], "caution": "Some of these results are doubtful; see the notes after them.", "structure": {"cell": {"a": 5.766, "c": 5.075}, "sites": [["Ba", "2c", "1/3", "2/3", 0.25], ["Ir", "2a", 0, 0, 0], ["O", "6h", 0.8419, 0.6838, 0.25]], "relaxed_in": "r²SCAN", "starting_structure": "a calculated one from the Open Quantum Materials Database"}, "values": {"sites": {"Ba": {"Vzz_1e21_V_per_m2": 10.3, "asymmetry": 0.0, "isotope": "137Ba", "quadrupole_coupling_size_MHz": 59.0, "highest_NQR_line_MHz": 29.5}, "Ir": {"Vzz_1e21_V_per_m2": 25.8, "asymmetry": 0.0, "Vzz_axis": "along c", "isotope": "191Ir", "quadrupole_coupling_size_MHz": 509, "highest_NQR_line_MHz": 254}, "O": {"Vzz_1e21_V_per_m2": -10.4, "asymmetry": 0.07, "isotope": "17O", "quadrupole_coupling_size_MHz": 6.46, "highest_NQR_line_MHz": 1.94}}}, "ground_state": {"method": "r²SCAN", "program": "dft", "energy_above_hull_meV_per_atom": 11, "magnetic_order": "none"}, "notes_on_the_results": {"notes": ["By Löwdin's projections in the DFT code, Ir's d orbitals hold 7.11 electrons, and dxy + dx²−y² − (dxz + dyz)/2 − dz² is +0.44, with z along the axis of Vzz. These counts move charge from anions to cations, so they compare only between sites with like neighbours, and to about 0.03 electron. A positive imbalance makes Vzz more positive, but uneven p orbitals, which aren't counted, often outweigh it.", "The gradient at Ir is less sure than the known error says.", "At Ba and O, a coarser mesh of k-points may change the gradient by up to a quarter, or by 0.04 × 10²¹ V/m² where it is small.", "The remaining notes are on the crystal's structure and ground state.", "The crystal lies 11 meV per atom above another structure of this formula, one from our own calculations in space group Pnma."]}, "run_times": {"this_property": ["r²SCAN single point with electric field gradients (10 atoms, 3,136 k-points): 37 s on 4 vCPUs (Intel Xeon).", "r²SCAN single point with electric field gradients on a coarser k-mesh as a check (10 atoms, 1,573 k-points): 24 s on 4 vCPUs (Intel Xeon).", "r²SCAN single point (10 atoms, 810 k-points): 22 s on 4 vCPUs (AMD EPYC).", "Together these used 5.5 vCPU-minutes."]}}